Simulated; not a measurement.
{"formula": "PtAgAu", "space_group": "P3m1", "property": "optical response and colour of a metal", "method": {"name": "r²SCAN", "program": "dft", "known_error": "In our tests on 21 metals, its reflectance near 633 nm missed the measured one by 4 percentage points in the median, but by 19 to 28 in copper, TiN and AuAl₂, and in an earlier test by 38 in VN."}, "notes": ["The spectrum is that of independent particles, without local fields or spin–orbit coupling. The free electrons' damping isn't calculated, but taken as 0.1 eV. The transitions between bands are smeared by 0.1 eV, and their lifetimes, which would smooth peaks and dips, are left out.", "A reflectance is a flat surface's at normal incidence, and the colour is that of its mirror reflection in daylight. They and ε are means over polarisations. The film is free-standing and has that mean ε, and the sunlight is AM1.5G. The sphere is far smaller than the wavelength, and a value for a range is a mean over photon energy.", "r²SCAN puts the filled d bands of Ag and Au too high, so any transitions from them begin too low, in a true metal by some tenths of an eV.", "The lowest plasmon is taken as the first energy at which ε₁ rises through zero with an ε₂ under 2, or under 5 if that zero is sharp. The strongest peak of energy loss can lie far higher. Over 8 eV ε₁ often grazes zero, so the plasmon can be many eV wide, and another zero could have counted. Its energy hasn't been tested against measurement."], "values": {"unscreened_plasma_energy_of_free_electrons_eV": 6.98, "least_unscreened_plasma_energy_over_polarisations_eV": 5.73, "polarisation_of_plasmon_and_onset": "across c", "lowest_plasmon_eV": 22.2, "interband_onset_eV": null, "reflectance_percent": {"450 nm": 56, "550 nm": 64, "633 nm": 67, "650 nm": 67}, "permittivity_at_633_nm": {"ε1": -11, "ε2": 16}, "interband_ε2": {"0.5 eV": 47, "0.75 eV": 54, "1 eV": 32, "1.25 eV": 19, "1.5 eV": 15, "2 eV": 15, "3 eV": 8.8, "5 eV": 5.5}, "plasmonic_quality_−ε1/ε2_at_633_nm": 0.68, "colour_CIELAB": {"L*": 84, "a*": 0, "b*": 7, "C*": 7}, "sunlight_absorbed_by_an_opaque_piece_percent": 29, "daylight_through_a_10_nm_film_percent": 29, "width_of_hyperbolic_range_eV": 0.0, "absorption_of_a_small_sphere_in_water_um2_per_um3": {"400 to 700 nm": 22, "700 to 1350 nm": 4.0}, "mean_interband_ε2_from_800_to_2500_nm": 33}, "structure": {"cell": {"a": 2.829, "c": 7.138}, "sites": [["Pt", "1a", 0, 0, 0], ["Ag", "1b", "1/3", "2/3", 0.3274], ["Au", "1c", "2/3", "1/3", 0.6637]], "relaxed_in": "r²SCAN", "starting_structure": "a calculated one from the Alexandria database"}, "ground_state": {"method": "r²SCAN", "program": "dft", "energy_above_hull_meV_per_atom": 20, "magnetic_order": "none"}, "notes_on_the_results": {"notes": ["The free electrons' plasma energy is 6.98 eV (7.5 across c and 5.7 along c). The plasmon is given for light polarised across c, where the crystal conducts best. That polarisation's ε₁ first rises through zero at 5.76 eV, but with an ε₂ of 4.6 that is too damped to count as a plasmon. With such a loss a zero counts only if its width is under a fifth of its energy, and this one's width is 4.84 eV. The lowest zero that is sharp, or has little loss, is the plasmon at 22.20 eV.", "Up to 8 eV, the mean ε₂ of the transitions between bands has a local peak of 55 at 0.8 eV. For light polarised across c, the ε₂ of the transitions between bands is already over 1 at 0.3 eV, the lowest energy that is looked at, so no onset is given. A clear window, in which it stays under 1 just above the plasmon, is looked for only where the plasmon lies under 5 eV.", "The absorption of a small sphere of it in water has no strong, clear peak between 0.5 and 5 eV, but rises to 75 μm² per μm³ by 5 eV. The sphere's plasmon needs ε₁ near −3.5 and a small ε₂.", "From 5.95 eV to 6.42 eV, ε₁ is negative for one polarisation and positive for another, and that is the widest of several such stretches. But to count as hyperbolic it has to be larger in size than ε₂ in both, and no such range is 0.05 eV wide. Within that stretch it comes nearest at 6.05 eV, where ε is 0.23 + 4.7i across c and −0.24 + 4.6i along c."]}, "run_times": {"this_property": ["r²SCAN single point with independent-particle optics (3 atoms, 1,125 k-points, 51 bands, k·p interpolation between the k-points): 39 s on 4 vCPUs (AMD EPYC)."]}}